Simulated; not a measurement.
{"formula": "BaCa(CO3)2", "space_group": "C2/c", "property": "orbital make-up of the electronic states", "method": {"name": "r²SCAN, with Löwdin's projections of the states", "program": "our DFT code", "known_error": "In our tests on 61 crystals, our DFT code and VASP agreed within 0.05 eV on a centre and 1 point on a share nine times in ten, but another choice of orbitals often changes a share by 10 to 60% of itself, and typically moves a centre by 0.1 eV, or by 0.3 for an early metal's d and 0.7 for a metal's p."}, "notes": ["Our DFT code projects the states on free atoms' orbitals, made orthogonal by Löwdin's method, and our own script averages over energy, so counts and shares are approximate.", "A shell's centre is the mean energy of the middle 80% of its filled states, over all its element's atoms, and its marks are the means around their 10% and 90% points. Its count includes its share of the bonds, so a formally empty shell has one too.", "What a shell has below the lowest energy that is counted, as in the 2s bands of N, O and F, is left out, so its count can be short.", "Energies are from the valence-band top, and states are counted down to −12 eV, or −17 for Ba 5p. A shell may have gaps between its marks, so its centre is a mean and needn't be a level. Weight in a distant band can pull a mark far out, and the centre too.", "The shares of the highest filled and the lowest empty state are means over any states that are degenerate with them. Those within 0.3 eV can differ, since a flatter band nearby can outweigh that state.", "The rest of the states lies in shells that aren't named, such as most elements' outer s, or in no orbital, as between the atoms. Most metals' empty p shells aren't projected on, so their neighbours' counts and shares take in part of that weight.", "The empty d shells of Ba and Ca are projected on for the shares, and not for the counts.", "The d shells of Ba and Ca are wide enough to take in part of the neighbours' states, so their weight in the filled states can be too high.", "These states are calculated without spin–orbit coupling, which would split Ba 5p.", "The remaining notes are on the crystal's structure and ground state.", "The gap in r²SCAN is typically 20 to 30% too narrow, by our tests."], "caution": "The crystal's structure or ground state is in some doubt; see the notes after the results.", "values": {"filled_shells": {"Ba 5p": {"electrons_per_atom": 6.0, "centre_eV": -10.67, "lower_mark_eV": -10.8, "upper_mark_eV": -9.1}, "C 2p": {"electrons_per_atom": 1.4, "centre_eV": -5.93, "lower_mark_eV": -6.5, "upper_mark_eV": -5.5}, "O 2p": {"electrons_per_atom": 4.9, "centre_eV": -3.12, "lower_mark_eV": -7.0, "upper_mark_eV": -0.7}}, "shares_within_0.3_eV_of_the_valence_band_top_percent": {"O 2p": 98, "Ba 5d": 1, "Ca 3d": 1, "the rest": 1}, "shares_within_0.3_eV_of_the_conduction_band_bottom_percent": {"C 2p": 39, "O 2p": 25, "Ca 3d": 15, "Ba 5d": 12, "the rest": 10}, "shares_of_the_highest_filled_state_percent": {"O 2p": 99, "the rest": 1}, "shares_of_the_lowest_empty_state_percent": {"C 2p": 40, "O 2p": 24, "Ca 3d": 21, "Ba 5d": 5, "the rest": 10}}, "structure": {"cell": {"a": 8.407, "b": 10.066, "c": 6.781, "beta": 110.21}, "sites": [["Ba", "4e", 0, 0.145, 0.25], ["Ca", "4e", 0, 0.5958, 0.25], ["C", "8f", 0.2425, 0.3803, 0.2677], ["O", "8f", 0.0987, 0.3829, 0.116], ["O", "8f", 0.1714, 0.2274, 0.6838], ["O", "8f", 0.2078, 0.0135, 0.6215]], "relaxed_in": "r²SCAN", "starting_structure": "a calculated one from the Alexandria database"}, "ground_state": {"method": "r²SCAN", "program": "our DFT code", "energy_above_hull_meV_per_atom": 10, "magnetic_order": "none"}, "notes_on_the_results": {"notes": ["The highest energy at which Ba 5p holds most of the states is −10.51 eV, and the next band begins 2.15 eV above that.", "The remaining notes are on the crystal's structure and ground state.", "The crystal lies 10 meV per atom above another structure of this formula, one from the Materials Project in space group P2_1/m."]}, "run_times": {"this_property": ["Our DFT code, r²SCAN single point with density of states, 2 runs (20 atoms, 4×4×4 k-mesh, 9×9×9 k-mesh for the density of states): 33 to 42 s each on 16 vCPUs (AMD EPYC).", "Of these, the runs added for the analysis of the shells (methods run: r²SCAN) used 8.8 vCPU-minutes.", "Of these, the runs added for the analysis of the band edges (methods run: r²SCAN) used 11 vCPU-minutes.", "A calculation may also rest on runs that weren't added for it."]}}